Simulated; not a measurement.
{"formula": "BaSr(SeO4)2", "space_group": "R-3", "property": "Bader charges", "method": {"name": "r²SCAN, with Bader's analysis of the density", "program": "our DFT code", "known_error": "In our tests on over 100 crystals, our DFT code's and VASP's mean charges of an element differed by 0.01 e in the median, and by about 0.3 e at most, in perchlorates, where our DFT code's match a calculation with all the electrons."}, "notes": ["A Bader charge is not an oxidation state: in a salt it's usually smaller, and in an alloy it also counts how the atoms share the space.", "Our own script averages the atoms' charges, and gives any maximum of the density on a bond between two like atoms of a non-metal or metalloid to those atoms.", "The remaining notes are on the crystal's structure and ground state.", "The gap in r²SCAN is typically 20 to 30% too narrow, by our tests."], "structure": {"cell": {"a": 5.334, "c": 23.062}, "sites": [["Ba", "3a", 0, 0, 0], ["Sr", "3b", 0, 0, 0.5], ["Se", "6c", 0, 0, 0.2548], ["O", "6c", 0, 0, 0.3262], ["O", "18f", 0.0219, 0.3967, 0.4346]], "relaxed_in": "r²SCAN", "starting_structure": "a calculated one from the Alexandria database"}, "values": {"mean_charges_e": {"Ba": 1.7, "Sr": 1.73, "Se": 2.94, "O": -1.16}, "mean_basin_volumes_Å3": {"Ba": 24.1, "Sr": 17.8, "Se": 8.3, "O": 16.4}}, "ground_state": {"method": "r²SCAN", "program": "our DFT code", "energy_above_hull_meV_per_atom": 52, "magnetic_order": "none"}, "run_times": {"this_property": ["Our DFT code, r²SCAN single point with Bader charges (12 atoms, 196 k-points): 16 s on 4 vCPUs (AMD EPYC)."]}}